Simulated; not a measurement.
{"reaction": "RhH(PF3)4 → RhH(PF3)3 + PF3", "what": "Loss of PF3 from hydridotetrakis(trifluorophosphine)rhodium as a neutral molecule, in the gas", "ligands": {"PF3": "trifluorophosphine"}, "about": "Each species is calculated as one uncharged molecule in vacuum, in its lowest form found, whatever its form in a real solid, liquid or vapour. Molecules are chosen to fill series, and some have never been made.", "method": {"program": "The DFT code, in Gaussian basis sets, with all electrons and scalar relativity (X2C).", "structures": "Shapes, conformers and spins were searched with the learned potential OrbMol-v2. The lowest few of each spin were then relaxed in PBE0-D3(BJ), which also gave the harmonic vibrations. That used x2c-TZVPPall on C and H, and the energies' basis on other atoms.", "energies": "Single points on those structures, each with a search for lower electronic states, in x2c-TZVPPall (quadruple zeta from K on) with added diffuse functions, and with no counterpoise correction. Open shells are unrestricted, and so is a singlet where that lowers it. Each species has the spin that is lowest in ωB97M-V, which is the main method. ωB97M(2) is a double hybrid. Its second-order term can fail badly for a partly filled d shell, above all in the first row.", "CCSD(T)": "On restricted Hartree–Fock orbitals, in x2c-TZVPPall, plus MP2's change on going to x2c-QZVPPall with added diffuse functions. Hf to Hg instead have cc-pwCVTZ-PP and cc-pwCVQZ-PP, with core potentials. The valence is correlated, with any shells just under it, and the rest is frozen. It isn't extrapolated to a complete basis.", "thermal_terms": "An ideal gas at 1 bar, of rigid rotors with PBE0-D3(BJ)'s unscaled harmonic vibrations. The entropy of modes under about 100 cm⁻¹ is damped by Grimme's formula. Only one conformer counts, so entropies and free energies of floppy molecules are rough. All the methods share these terms, and the spin–orbit shift.", "charges_and_bond_orders": "Intrinsic charges and spin populations come from the DFT code's own form of intrinsic atomic orbitals, and bond orders are Wiberg–Mayer indices in similar orbitals.", "spin_orbit_coupling": "Its shift is that of self-consistent two-component PBE0, in a triple-zeta basis with spin–orbit core potentials on heavy atoms. A light degenerate radical has its first-order lowering instead, and a free F, Cl or Br atom has its hydride's shift plus that lowering (an atom's from the DFT code's built-in PBE atom)."}, "check_against_measurements": "This reaction counts as unchecked, as the check had too few cases like it. On 25 measured binding enthalpies of neutral ligands (mostly CO on transition metals, and amines and ethers on group 13), ωB97M-V is off by a mean of 13 kJ/mol (12%), and misses the marks that were set beforehand.", "check_of_the_search": "Of 139 random reactions that were searched again, with 2.5 times the effort and other random starts, 0 of 263 species and 2 of 32 saddles came out over 4 kJ/mol lower. The largest fall in a barrier was 41 kJ/mol (13%). The reaction enthalpies moved by a mean of 0.1 kJ/mol (0.04%). That leaves out 1 whose repeat hadn't ended.", "products_less_reactants": {"enthalpy_at_298_K_kJ_per_mol": {"ωB97M-V": 123.6, "PBE0-D3(BJ)": 134.6, "r²SCAN-D4": 142.6, "ωB97M(2)": 139.6, "CCSD(T)": 130.8}, "agreement": "The 5 values agree on its sign. They span 19 kJ/mol, or 15% of ωB97M-V's.", "its_parts_kJ_per_mol": {"ωB97M-V electronic energy": 130.9, "spin–orbit shift": 0.1, "PBE0-D3(BJ) zero-point energy": -7.2, "heating to 298 K": -0.2}, "PBE0-D3(BJ)_entropy_at_298_K_J_per_mol_K": 193, "ωB97M-V_Gibbs_energy_at_1_bar_kJ_per_mol": {"298 K": 66, "500 K": 25, "700 K": -16}, "D3(BJ)_dispersion's_part_of_PBE0's_value_kJ_per_mol": 21.8}, "the_broken_bond_in_PBE0-D3(BJ)": {"ligand": "PF3", "distances_Å": {"Rh–P": 2.226}, "bond_order": 0.6, "relaxed_force_constant_N_per_m": 206, "ligand's_intrinsic_charge_e": 0.1, "ligand's_Bader_charge_e": 0.1, "electronic_energy_to_part_the_unrelaxed_fragments_kJ_per_mol": 212, "their_relaxation_afterwards_kJ_per_mol": {"the rest": -68, "the ligand": -3}}, "ceilings_on_the_rate": {"method": "A rough ceiling, as no path was searched: the equilibrium constant, times the rate at which the two products would rejoin if every collision of hard spheres 5 Å across did so, and at most kT/h. A barrier to rejoining, a change of spin or the need to line up makes the real rate lower, perhaps by powers of ten. It's the forward rate alone, in the high-pressure limit, so a small molecule at a reactor's pressure can be far slower, and a surface far faster. The rates aren't checked against measurements, and an error of 10 kJ/mol changes one 8-fold at 300 °C. The methods share their entropies, whose error can be tenfold too, and isn't in the spread.", "200 °C": {"log10_of_the_rate_per_s": {"ωB97M-V": 6.3, "PBE0-D3(BJ)": 5.1, "r²SCAN-D4": 4.2, "ωB97M(2)": 4.6, "CCSD(T)": 5.5}, "spread_across_methods_in_powers_of_ten": 2.1, "in_ωB97M-V": {"set_by": "the products' parting", "ΔH_kJ_per_mol": 121, "log10_of_the_prefactor_of_exp(−ΔH/RT)_per_s": 19.7}}, "300 °C": {"log10_of_the_rate_per_s": {"ωB97M-V": 8.7, "PBE0-D3(BJ)": 7.7, "r²SCAN-D4": 7.0, "ωB97M(2)": 7.3, "CCSD(T)": 8.1}, "spread_across_methods_in_powers_of_ten": 1.7, "in_ωB97M-V": {"set_by": "the products' parting", "ΔH_kJ_per_mol": 120, "log10_of_the_prefactor_of_exp(−ΔH/RT)_per_s": 19.6}}, "400 °C": {"log10_of_the_rate_per_s": {"ωB97M-V": 10.4, "PBE0-D3(BJ)": 9.5, "r²SCAN-D4": 8.9, "ωB97M(2)": 9.2, "CCSD(T)": 9.8}, "spread_across_methods_in_powers_of_ten": 1.5, "in_ωB97M-V": {"set_by": "the products' parting", "ΔH_kJ_per_mol": 118, "log10_of_the_prefactor_of_exp(−ΔH/RT)_per_s": 19.6}}}, "species": [{"species": "RhH(PF3)4", "name": "hydridotetrakis(trifluorophosphine)rhodium", "formula": "HF12P4Rh", "spin": "singlet", "spins_tried": ["singlet", "triplet"], "starts_relaxed": {"by the learned potential": 22, "by DFT, until clearly higher": 2}, "in_PBE0-D3(BJ)": {"bonds_to_the_centre": [{"ligand": "H", "count": 1, "distances_Å": {"Rh–H": 1.593}, "bond_order": 0.52, "relaxed_force_constant_N_per_m": 243, "ligand's_intrinsic_charge_e": -0.16}, {"ligand": "PF3", "count": 1, "distances_Å": {"Rh–P": 2.226}, "bond_order": 0.6, "relaxed_force_constant_N_per_m": 206, "ligand's_intrinsic_charge_e": 0.1}, {"ligand": "PF3", "count": 3, "distances_Å": {"Rh–P": 2.211}, "bond_order": 0.58, "relaxed_force_constant_N_per_m": 189, "ligand's_intrinsic_charge_e": 0.02}], "angles_degrees": {"H–Rh–P": [81, 180], "P–Rh–P": [99, 118]}, "centre's_charge_e": {"intrinsic": 0.0, "Bader": -0.19}, "dipole_moment_D": 0.43, "highest_filled_level_eV": -7.83, "orbital_gap_eV": 6.44, "zero_point_energy_kJ_per_mol": 132.1, "entropy_at_298_K_J_per_mol_K": 629, "strongest_harmonic_infrared_bands_[cm⁻¹,km/mol]": [[505, 435], [657, 143], [865, 1075], [902, 1252], [921, 640]], "atoms_Å": "Rh 0.000 0.000 0.000; H 0.893 -0.543 -1.203; F -2.786 0.577 1.615; P -1.246 0.756 1.682; F -1.202 2.270 2.027; F -1.007 0.187 3.107; F 3.055 -0.536 1.019; P 1.989 0.575 0.775; F 2.884 1.523 -0.079; F 2.123 1.315 2.144; F -2.006 2.241 -1.338; P -0.856 1.224 -1.629; F 0.083 2.176 -2.432; F -1.501 0.505 -2.853; F -1.227 -2.789 -1.166; P -0.576 -2.132 0.089; F 0.530 -3.206 0.321; F -1.600 -2.635 1.157"}}, {"species": "RhH(PF3)3", "name": "hydridotris(trifluorophosphine)rhodium", "formula": "HF9P3Rh", "spin": "singlet", "spins_tried": ["singlet", "triplet"], "starts_relaxed": {"by the learned potential": 22, "by DFT, until clearly higher": 6}, "in_PBE0-D3(BJ)": {"bonds_to_the_centre": [{"ligand": "H", "count": 1, "distances_Å": {"Rh–H": 1.615}, "bond_order": 0.52, "relaxed_force_constant_N_per_m": 220, "ligand's_intrinsic_charge_e": -0.22}, {"ligand": "PF3", "count": 2, "distances_Å": {"Rh–P": 2.192}, "bond_order": 0.64, "relaxed_force_constant_N_per_m": 197, "ligand's_intrinsic_charge_e": 0.17}, {"ligand": "PF3", "count": 1, "distances_Å": {"Rh–P": 2.205}, "bond_order": 0.67, "relaxed_force_constant_N_per_m": 206, "ligand's_intrinsic_charge_e": 0.11}], "angles_degrees": {"H–Rh–P": [77, 78, 179], "P–Rh–P": [101, 104, 155]}, "centre's_charge_e": {"intrinsic": -0.22, "Bader": -0.1}, "dipole_moment_D": 0.03, "highest_filled_level_eV": -7.19, "orbital_gap_eV": 4.62, "zero_point_energy_kJ_per_mol": 102.4, "entropy_at_298_K_J_per_mol_K": 549, "strongest_harmonic_infrared_bands_[cm⁻¹,km/mol]": [[493, 242], [509, 146], [870, 623], [892, 539], [910, 1069]], "atoms_Å": "Rh 0.000 0.000 0.000; H 0.392 -1.193 1.016; F -2.216 -0.643 2.236; P -1.213 0.447 1.770; F -0.449 0.668 3.104; F -2.168 1.675 1.862; F 1.153 -2.622 -1.457; P 1.470 -1.130 -1.169; F 1.911 -0.720 -2.608; F 2.884 -1.291 -0.548; F -0.832 1.239 -2.893; P -0.529 1.612 -1.409; F -1.777 2.511 -1.155; F 0.508 2.746 -1.673"}}, {"species": "PF3", "name": "phosphorus trifluoride", "formula": "F3P", "smiles": "FP(F)F", "spin": "singlet"}], "run_times": ["search over shapes, conformers and spins, with the learned potential OrbMol-v2, 3 runs (4 to 18 atoms): 13 to 159 s each on 4 vCPUs (AMD EPYC).", "PBE0-D3(BJ) relaxations and vibrations, in the DFT code (18 atoms): 401 s on 16 vCPUs (AMD EPYC).", "single points in four functionals, with PBE0's charges and bond orders, in the DFT code (18 atoms): 104 s on 16 vCPUs (AMD EPYC).", "PBE0-D3(BJ) relaxations and vibrations, in the DFT code (14 atoms): 1,215 s on 8 vCPUs (AMD EPYC).", "single points in four functionals, with PBE0's charges and bond orders, in the DFT code (14 atoms): 110 s on 8 vCPUs (AMD EPYC).", "PBE0-D3(BJ) relaxations and vibrations, in the DFT code (4 atoms): 23 s on 4 vCPUs (AMD EPYC).", "single points in four functionals, with PBE0's charges and bond orders, in the DFT code (4 atoms): 13 s on 4 vCPUs (AMD EPYC).", "PBE0 single points without and with spin–orbit coupling, in the DFT code, 2 runs (14 to 18 atoms): 22 to 26 s each on 8 vCPUs (Intel Xeon).", "CCSD(T) in a triple-zeta basis, and MP2 in a quadruple-zeta one, in the DFT code, 2 runs (14 to 18 atoms): 31 to 53 s each on one H200.", "PBE0 single points without and with spin–orbit coupling, in the DFT code (4 atoms): 4 s on 4 vCPUs (AMD EPYC).", "CCSD(T) in a triple-zeta basis, and MP2 in a quadruple-zeta one, in the DFT code (4 atoms): 8 s on 4 vCPUs (AMD EPYC).", "PBE0-D3(BJ) single points of the two unrelaxed fragments, in the DFT code (14 atoms): 33 s on 8 vCPUs (Intel Xeon)."]}